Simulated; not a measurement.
{"material": "amorphous SiO₂/largely crystalline HfO₂ with an oxide layer of 50% Ti and 50% U", "family": "dipole layers between amorphous silica and largely crystalline hafnia", "design": {"dopant": "U", "codopant": "Ti", "share": 50}, "added_cations_1e14_per_cm2": {"Ti": 3.63, "U": 3.63}, "method": "Learned potentials made this structure. NEP89 quenched the two films, and PET-MAD relaxed them, and then, with every mass set to 25 u, melted the middle of the stack at 5000 K, held it at 3200 K for 4.5 ps, cooled it to 1400 K in 9 ps and then to 100 K, and relaxed it. r²SCAN at 500 eV (PAW, Γ point, dipole correction) then relaxed it for up to 12 steps, towards 0.12 eV/Å. Atoms tagged 0 stayed where the potentials put them, and those tagged 2 moved as one body. The undoped stacks' and crystalline oxides' values were calculated beforehand in the DFT code, with the same PAW files. A threshold shift is the vacuum step of a blank, which is the same stack with a layer of HfO₂, less this stack's.", "check_against_measurements": "This method missed its check: for six elements, differences between mean shifts were 0.32 V off, where 0.25 was allowed and predicting no change gives 0.44. That supports a large change's direction, and not its size. The other quantities are unchecked. Measured with Ti alone, in other stacks: about +0.25 V for 1 nm of its oxide (Maeng et al., Applied Physics Letters 96, 082905, 2010). No measured shift was compared for U.", "limits": "There is no silicon channel, gate metal or fixed charge, and the layer was put at the interface by hand. The potentials have no explicit long-range electrostatics. PET-MAD's energies favour large dipoles more than r²SCAN's do, so it probably exaggerates differences between layers. The slab's free faces can set its gap. The melt's height is fixed by an assumed volume for each oxide, which the added thickness mostly repeats.", "note": "This is one small glass. Its step scatters from glass to glass by 0.6 to 1.2 V, depending on the layer, so only the mean of many is a prediction. A state's shares are as the DFT code divides it among the atoms, and another division would give other shares.", "zero_of_the_shifts": "The blank only adds HfO₂ to HfO₂, which should shift nothing, yet its vacuum step lies 0.26 ± 0.05 V from that of the stack with no layer, for an unknown cause. So the zero of these shifts is unsure by about that much, and those from the blank were mostly more negative than the measured ones. This layer's mean shift is negative from the blank and positive from the stack with no layer, so the calculation doesn't show which way it moves a threshold.", "threshold_shift_of_all_cells_V": {"mean": -0.193, "standard_error": 0.068, "cells": 116, "mean_from_the_stack_with_no_layer": 0.072}, "r2SCAN": {"vacuum_step_hafnia_less_silica_eV": -2.071, "slab_gap_eV": 1.808, "highest_filled_state_shares": {"O": 0.93, "Si": 0.0, "Hf": 0.02, "Ti": 0.01, "U": 0.04}, "lowest_empty_state_shares": {"O": 0.09, "Si": 0.0, "Hf": 0.0, "Ti": 0.0, "U": 0.9}, "threshold_shift_V": 0.578, "largest_force_left_eV_per_angstrom": 0.773, "dopants": {"Ti": {"effective_coordination_number": 4.36, "oxygen_bond_angstrom": 1.876, "share_of_its_oxygens_on_Si": 0.22, "share_of_its_oxygens_on_Hf": 0.67}, "U": {"effective_coordination_number": 4.47, "oxygen_bond_angstrom": 2.017, "share_of_its_oxygens_on_Si": 0.06, "share_of_its_oxygens_on_Hf": 0.53}}, "Si_O_Si_bridges": 45, "oxygens_on_one_Si": 6, "O_O_bonds": 0}, "HSE06_on_that_structure": {"vacuum_step_hafnia_less_silica_eV": -2.197, "slab_gap_eV": 3.206}, "structure_from_the_learned_potentials": {"cell_angstrom": [10.5, 10.5, 30.0], "elements": "O Si Si O O Si Si O O Si O O Si O O O O O Si O O O O O O O O O Si O O Si O O O Si Si O O O Si O O O Si O O Si O O Si Si Si O Si O O O O Si O O Si Si Si O Si Si O O O O Hf Hf O Hf Hf O O O Hf Hf O O O O O O O O O O Hf O O O Hf Hf Hf O O O O O O Hf O Hf O O O O O O O O O Hf Hf Hf O O O Hf O O O Hf O O Hf Hf Hf O O Hf O O Hf O O Hf O Hf Ti Ti O O O O O O O O O O Ti U U U Ti O O O O O O O O O U O", "tags": "1000101111101001001100001010101011101111000010000101110001101010001001101211121122121222121222211212211122211212112222212111111212112122221111221111111111111111111111111111", "positions_angstrom": [[10.247, 0.047, 10.154], [2.773, 7.508, 6.248], [5.548, 6.995, 7.052], [3.584, 1.217, 7.993], [2.55, 2.067, 10.214], [3.217, 6.475, 8.759], [10.39, 4.986, 10.742], [3.88, 4.172, 15.624], [3.967, 10.412, 10.531], [4.6, 9.819, 11.94], [8.25, 2.539, 9.354], [2.497, 7.604, 7.848], [2.635, 3.42, 11.117], [8.548, 8.969, 6.09], [0.393, 4.509, 6.827], [8.724, 0.205, 12.393], [6.854, 7.806, 7.564], [10.115, 5.268, 9.19], [3.814, 1.251, 9.615], [3.806, 10.127, 13.319], [9.142, 8.653, 8.661], [6.147, 5.694, 6.291], [2.276, 0.732, 5.861], [8.913, 0.657, 7.628], [1.318, 4.289, 10.843], [10.33, 0.14, 5.483], [0.825, 0.835, 12.397], [8.212, 4.478, 7.534], [10.203, 10.379, 11.775], [4.796, 1.503, 5.711], [9.185, 4.069, 11.316], [2.027, 4.667, 6.781], [3.107, 6.65, 10.326], [4.977, 1.091, 15.259], [5.193, 2.08, 9.901], [0.05, 9.358, 9.081], [5.319, 3.7, 9.74], [2.553, 3.049, 12.696], [6.098, 10.382, 12.189], [10.37, 8.853, 12.259], [6.69, 4.342, 6.991], [7.545, 0.778, 5.367], [4.416, 7.71, 6.096], [2.776, 3.269, 6.371], [7.364, 0.611, 11.567], [5.593, 3.934, 8.134], [2.401, 5.958, 5.813], [9.656, 5.201, 7.642], [9.346, 6.672, 7.032], [7.351, 2.207, 11.788], [8.824, 0.057, 6.095], [3.565, 7.032, 11.849], [0.757, 7.736, 11.518], [0.884, 8.262, 9.966], [1.202, 10.078, 6.188], [2.55, 5.073, 8.269], [4.798, 6.534, 8.413], [10.414, 6.357, 11.577], [3.975, 4.183, 10.517], [6.364, 1.635, 6.124], [6.632, 4.309, 10.475], [6.475, 1.238, 7.706], [7.886, 3.315, 10.75], [3.366, 1.736, 6.478], [7.773, 1.135, 8.69], [0.888, 9.844, 7.779], [3.763, 0.095, 14.893], [8.456, 7.984, 7.356], [6.737, 3.186, 5.879], [2.129, 7.626, 12.357], [7.459, 0.196, 9.98], [1.851, 8.677, 5.595], [4.438, 3.354, 20.498], [4.563, 2.248, 24.207], [4.869, 7.045, 18.668], [9.856, 6.076, 19.244], [2.899, 6.121, 19.067], [2.812, 1.099, 24.631], [2.735, 9.992, 21.061], [6.564, 6.693, 16.798], [2.809, 10.165, 23.104], [6.315, 10.164, 23.102], [7.734, 1.438, 19.921], [4.562, 3.5, 22.625], [3.368, 1.734, 17.683], [6.314, 8.791, 24.572], [9.812, 8.79, 24.583], [8.073, 8.752, 22.621], [7.337, 6.398, 14.159], [2.81, 6.352, 24.632], [2.846, 7.219, 17.295], [4.562, 0.776, 22.816], [9.81, 4.91, 23.108], [8.062, 6.028, 22.812], [6.313, 1.099, 24.63], [4.506, 9.568, 19.098], [7.836, 8.225, 20.57], [4.562, 7.498, 24.204], [4.696, 2.567, 16.532], [1.054, 8.752, 22.621], [8.065, 3.502, 22.623], [10.094, 10.111, 20.772], [9.544, 6.818, 17.374], [1.7, 9.747, 18.715], [1.061, 0.779, 22.815], [2.809, 4.911, 23.11], [4.561, 6.026, 22.817], [1.081, 3.52, 20.507], [6.345, 4.192, 20.781], [6.314, 3.54, 24.578], [10.068, 2.231, 20.155], [8.064, 0.779, 22.812], [8.528, 8.665, 15.32], [9.793, 7.511, 20.692], [1.061, 3.501, 22.628], [2.808, 8.791, 24.572], [6.312, 6.35, 24.631], [8.064, 2.246, 24.206], [6.312, 4.912, 23.107], [6.291, 5.545, 18.4], [4.563, 8.751, 22.621], [8.233, 4.129, 18.648], [7.826, 6.544, 19.382], [7.961, 2.987, 16.901], [8.673, 4.691, 15.909], [4.641, 7.1, 15.258], [9.757, 4.694, 20.946], [8.064, 7.498, 24.203], [8.07, 9.608, 19.077], [9.808, 3.538, 24.582], [1.138, 8.719, 20.478], [3.144, 0.601, 19.291], [1.059, 7.499, 24.205], [4.987, 1.537, 19.897], [9.809, 6.346, 24.633], [9.812, 10.16, 23.106], [9.812, 1.095, 24.633], [1.06, 6.027, 22.817], [6.277, 0.176, 18.868], [6.057, 9.378, 17.178], [6.275, 9.765, 20.944], [8.201, 3.304, 20.492], [2.812, 3.541, 24.583], [1.061, 2.245, 24.21], [9.302, 0.629, 19.302], [4.712, 8.396, 20.663], [7.937, 1.424, 15.373], [2.48, 1.116, 14.941], [2.575, 2.232, 20.376], [4.657, 8.228, 11.746], [6.194, 4.111, 16.871], [0.688, 7.345, 15.483], [4.152, 5.881, 12.78], [3.008, 7.465, 20.562], [9.265, 1.515, 17.626], [0.471, 9.92, 14.921], [1.469, 1.904, 13.709], [5.26, 5.401, 14.632], [9.43, 0.299, 15.322], [8.574, 6.703, 15.605], [4.88, 8.129, 16.956], [1.111, 4.8, 18.972], [4.386, 4.558, 18.876], [10.445, 2.092, 14.688], [6.047, 7.28, 20.977], [6.036, 3.897, 14.018], [3.527, 9.397, 15.998], [2.832, 4.728, 20.986], [1.029, 7.282, 18.986], [10.183, 9.607, 17.269], [1.216, 8.457, 16.901], [6.406, 1.756, 17.576]]}, "structure_after_r2SCAN": {"cell_angstrom": [10.5, 10.5, 30.0], "elements": "O Si Si O O Si Si O O Si O O Si O O O O O Si O O O O O O O O O Si O O Si O O O Si Si O O O Si O O O Si O O Si O O Si Si Si O Si O O O O Si O O Si Si Si O Si Si O O O O Hf Hf O Hf Hf O O O Hf Hf O O O O O O O O O O Hf O O O Hf Hf Hf O O O O O O Hf O Hf O O O O O O O O O Hf Hf Hf O O O Hf O O O Hf O O Hf Hf Hf O O Hf O O Hf O O Hf O Hf Ti Ti O O O O O O O O O O Ti U U U Ti O O O O O O O O O U O", "tags": "1000101111101001001100001010101011101111000010000101110001101010001001101211121122121222121222211212211122211212112222212111111212112122221111221111111111111111111111111111", "positions_angstrom": [[10.188, 0.053, 10.12], [2.773, 7.508, 6.248], [5.548, 6.995, 7.052], [3.584, 1.217, 7.993], [2.579, 2.179, 10.186], [3.217, 6.475, 8.759], [10.391, 5.047, 10.737], [3.824, 4.693, 15.371], [3.931, 10.432, 10.404], [4.505, 9.906, 11.844], [8.282, 2.53, 9.358], [2.497, 7.604, 7.848], [2.674, 3.55, 11.051], [8.548, 8.969, 6.09], [0.393, 4.509, 6.827], [8.648, 0.186, 12.367], [6.854, 7.806, 7.564], [10.115, 5.268, 9.19], [3.812, 1.32, 9.589], [3.538, 10.3, 13.075], [9.142, 8.653, 8.661], [6.147, 5.694, 6.291], [2.276, 0.732, 5.861], [8.913, 0.657, 7.628], [1.338, 4.4, 10.814], [10.33, 0.14, 5.483], [0.655, 1.087, 12.239], [8.212, 4.478, 7.534], [10.148, 10.453, 11.739], [4.796, 1.503, 5.711], [9.225, 4.083, 11.329], [2.027, 4.667, 6.781], [3.092, 6.686, 10.319], [4.748, 1.395, 14.792], [5.196, 2.123, 9.928], [0.05, 9.358, 9.081], [5.357, 3.734, 9.734], [2.591, 3.245, 12.632], [5.981, 10.488, 12.165], [10.446, 8.966, 12.265], [6.69, 4.342, 6.991], [7.545, 0.778, 5.367], [4.416, 7.71, 6.096], [2.776, 3.269, 6.371], [7.291, 0.644, 11.549], [5.593, 3.934, 8.134], [2.401, 5.958, 5.813], [9.656, 5.201, 7.642], [9.346, 6.672, 7.032], [7.362, 2.239, 11.78], [8.824, 0.057, 6.095], [3.561, 7.091, 11.82], [0.761, 7.792, 11.524], [0.9, 8.29, 9.973], [1.202, 10.078, 6.188], [2.55, 5.073, 8.269], [4.798, 6.534, 8.413], [10.377, 6.43, 11.572], [4.024, 4.286, 10.465], [6.364, 1.635, 6.124], [6.687, 4.332, 10.448], [6.475, 1.238, 7.706], [7.928, 3.331, 10.739], [3.366, 1.736, 6.478], [7.773, 1.135, 8.69], [0.888, 9.844, 7.779], [3.486, 0.44, 14.564], [8.456, 7.984, 7.356], [6.737, 3.186, 5.879], [2.121, 7.624, 12.364], [7.411, 0.214, 9.978], [1.851, 8.677, 5.595], [4.196, 3.804, 20.08], [4.341, 2.76, 23.783], [4.568, 7.414, 17.996], [9.636, 6.549, 18.853], [2.65, 6.576, 18.634], [2.59, 1.612, 24.207], [2.562, 10.482, 20.634], [6.741, 6.78, 16.399], [2.588, 10.677, 22.68], [6.093, 10.676, 22.678], [7.531, 1.935, 19.423], [4.34, 4.013, 22.201], [3.269, 2.111, 17.188], [6.093, 9.303, 24.148], [9.591, 9.302, 24.159], [7.852, 9.265, 22.197], [7.042, 6.504, 13.793], [2.588, 6.864, 24.208], [2.414, 7.552, 16.791], [4.341, 1.288, 22.392], [9.588, 5.422, 22.684], [7.84, 6.541, 22.388], [6.092, 1.611, 24.206], [4.256, 10.021, 18.652], [7.618, 8.739, 20.151], [4.34, 8.01, 23.78], [4.651, 2.898, 16.067], [0.832, 9.264, 22.197], [7.843, 4.015, 22.2], [9.838, 10.606, 20.37], [9.458, 7.433, 17.056], [1.407, 10.261, 18.319], [0.84, 1.292, 22.391], [2.587, 5.424, 22.686], [4.339, 6.538, 22.394], [0.858, 4.018, 20.083], [6.146, 4.722, 20.25], [6.092, 4.052, 24.154], [9.873, 2.693, 19.692], [7.843, 1.291, 22.388], [8.25, 8.926, 14.939], [9.566, 8.014, 20.302], [0.839, 4.013, 22.204], [2.586, 9.304, 24.148], [6.09, 6.863, 24.207], [7.843, 2.758, 23.782], [6.09, 5.425, 22.683], [6.04, 6.036, 18.249], [4.342, 9.263, 22.197], [8.244, 4.631, 18.235], [7.648, 7.045, 19.015], [7.703, 3.549, 16.405], [8.766, 5.122, 15.498], [4.65, 7.633, 14.998], [9.562, 5.171, 20.554], [7.842, 8.01, 23.779], [7.845, 10.087, 18.664], [9.586, 4.05, 24.158], [0.896, 9.235, 20.074], [2.9, 1.08, 18.804], [0.837, 8.012, 23.781], [4.768, 2.012, 19.438], [9.587, 6.859, 24.209], [9.591, 10.672, 22.682], [9.59, 1.607, 24.209], [0.838, 6.539, 22.393], [6.06, 0.627, 18.418], [5.853, 9.756, 16.781], [6.052, 10.281, 20.544], [8.024, 3.783, 20.011], [2.59, 4.053, 24.159], [0.84, 2.758, 23.786], [9.111, 1.114, 18.822], [4.426, 8.981, 20.271], [7.7, 1.795, 14.93], [2.205, 1.44, 14.673], [2.344, 2.724, 19.858], [4.614, 8.314, 11.724], [5.959, 4.456, 17.045], [0.336, 7.713, 15.04], [4.194, 5.945, 12.723], [2.83, 7.968, 20.101], [9.028, 2.02, 17.139], [0.216, 10.291, 14.716], [1.24, 2.268, 13.466], [5.292, 5.746, 14.59], [9.173, 0.724, 15.083], [8.51, 7.057, 15.203], [4.502, 8.686, 16.537], [0.895, 5.281, 18.547], [4.061, 5.061, 18.574], [10.21, 2.491, 14.434], [5.748, 7.784, 20.347], [6.196, 3.914, 14.691], [3.176, 9.838, 15.734], [2.563, 5.212, 20.603], [0.827, 7.773, 18.65], [9.833, 10.089, 16.969], [0.832, 8.808, 16.537], [6.261, 2.055, 17.045]]}, "run_times": ["melt and quench of 2 cells with the learned potential PET-MAD, 64 runs (172 atoms): 2,239 to 7,518 s each on 4 vCPUs (AMD EPYC, Intel Xeon).", "r²SCAN relaxation, 127 runs (172 atoms): 419 to 7,161 s each on 16 vCPUs (AMD EPYC, Intel Xeon).", "HSE06 single point, 3 runs (172 atoms): 728 to 854 s each on 16 vCPUs (AMD EPYC)."]}